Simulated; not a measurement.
{"title": "H(g) + CH₃* → CH₄(g), at a surface C atom on otherwise H-covered diamond(110)", "sort": "abstraction by a radical", "process": "epitaxy on diamond from the vapour, or its doping, pretreatment or contamination", "equation": "H(g) + CH₃* → CH₄(g)", "surface": "H-covered diamond(110): unreconstructed. Each dangling bond bears H, except at the reacting site. The site is two bonded surface atoms (C and C), of which the first bears CH₃ and the second H. The step takes place at the first of those two atoms. In the equation, * marks a group on the surface.", "molecules": ["atomic hydrogen"], "series": [{"series": "abstraction by a radical, as the reaction changes (crystal: diamond; face: (110); cover of the other sites: H; other atom's group: H; at a surface C atom)", "what_changes": "the reaction", "here": "H(g) + CH₃* → CH₄(g)"}, {"series": "abstraction by a radical, as the face changes (reaction: H(g) + CH₃* → CH₄(g); crystal: diamond; cover of the other sites: H; other atom's group: H; at a surface C atom)", "what_changes": "the face", "here": "(110)"}], "method": {"slab": "The slab has 4 atomic layers, and was built at the bulk's r²SCAN+rVV10 lattice constants. Its lowest layer is held, as is the underside's ending of H. The top's reconstruction and cover were chosen, and weren't tested against others. For this record DFT relaxed all but the 48 held atoms of the slab's 147 (C₉₇H₅₀), in a periodic cell of 10.06 by 10.67 Å at 90° (1.07 nm²) that is 22.5 Å high.", "dft": "Plane-wave PAW DFT in our DFT code, with a cutoff of 510 eV (around which the plane waves fade out), a 2×2 mesh of k-points shifted from Γ by 0.5 and 0.5 of a step, Gaussian smearing of 0.02 eV and a dipole correction. Each gas is one molecule in a box, at the same cutoff. Structures were converged on r²SCAN+rVV10's own forces, to 0.03 eV/Å unless a doubt says otherwise, by our optimiser, in which a learned potential only chooses the next point. Each energy is then a single point with a search for lower electronic states, magnetic ones included. The values in HSE06-D3(BJ), rev-vdW-DF2, RPBE and ωB97M-V are such single points on r²SCAN+rVV10's structures, and not those methods' own minima or saddles. RPBE has no dispersion term, so can put a state that dispersion binds, as it does a large adsorbed molecule, far too high.", "search": "The radical was set down by rule at the most open site, and the path was sought in DFT from there. That came after searches with a learned potential had given no path. Each saddle has a negative curvature in DFT, and was followed down on both sides. Another path, or another reaction altogether, may exist.", "clusters": "A value “on a cluster” is the slab's in ωB97M-V, plus the named method's less ωB97M-V's on C5H13, which is cut from each structure around the reacting atoms, with H on its 7 cut bonds. A gas is its own cluster. Those runs are our DFT code's, all-electron and scalar-relativistic, with the functionals in x2c-TZVPPall with added diffuse functions, and with no counterpoise correction. CCSD(T) is on restricted Hartree–Fock orbitals, with a frozen core and frozen natural orbitals, in x2c-TZVPPall, and MP2 adds the step to x2c-QZVPPall with diffuse functions, without extrapolating. Whatever the cluster leaves out, such as most of a molecule's binding by dispersion, stays the hybrid's. As a test of the cut, the change from r²SCAN+rVV10 to ωB97M-V in the barrier differs by 0.01 eV between cluster and slab, or 1% of that value.", "zero_point_terms": "They are harmonic, from the vibrations of 11 atoms at and around the reacting bonds, with all the others held. Each is for r²SCAN+rVV10's own states, and needn't suit a method whose value is between others.", "warnings": "The optimiser's points go through the program's interface for dynamics, which can warn of a trajectory's energy whenever the search jumps to an unrelated structure. A real change of electronic state at a given structure shows against its single point, and is then listed as a doubt."}, "known_errors": ["This sort of step missed our check against measurements. Against 3 measured activation energies for an H atom to take hydrogen from silicon or diamond, with zero-point terms added and the lowest of our mechanisms for each, r²SCAN+rVV10 was off by 0.15 eV on average (131% of their mean size), and too low in each. Most of that error is diamond's, as silicon has almost no barrier.", "On our structures, mostly of non-metals, VASP's single points repeated 133 of r²SCAN+rVV10's barriers to 0.008 eV on average (1% of their mean size), and 159 reaction energies to 0.012 eV (1%). A finer k-mesh moved such values by under 0.01 eV on average (under 1%), and by 0.17 eV at most.", "Energies are electronic ones, extrapolated to no smearing, with no zero-point, thermal or entropy terms and no spin–orbit coupling. They hold for this slab and coverage, and the slab's size wasn't varied for this case."], "reacting_bonds": {"site_and_mechanism": "the radical bonds to the C atom", "bonds_to_form": ["H148–C144"], "bonds_to_break": ["C11–C144"]}, "outcome": "One saddle was found on the path.", "values": [{"quantity": "barrier", "definition": "The energy of the saddle less that of the path's start. That minimum lies above the reactants apart in ωB97M-V, so there the rise from the gas is larger.", "eV": {"r²SCAN+rVV10": 0.77, "CCSD(T) on a cluster": 1.1, "HSE06-D3(BJ)": 0.99, "rev-vdW-DF2": 0.71, "RPBE": 0.75, "ωB97M-V": 1.13}, "agreement": "The slab's 4 methods with dispersion span 0.42 eV, or 55% of r²SCAN+rVV10's value.", "zero_point_term_to_add_eV": {"r²SCAN+rVV10": 0.02}}, {"quantity": "saddle's energy from the gas", "definition": "The energy of the saddle less that of the reactants apart. It's negative where the saddle lies below the gas's level.", "eV": {"r²SCAN+rVV10": 0.74, "CCSD(T) on a cluster": 1.09, "HSE06-D3(BJ)": 0.99, "rev-vdW-DF2": 0.68, "RPBE": 0.79, "ωB97M-V": 1.17}, "agreement": "The slab's 4 methods with dispersion agree on the sign, and span 0.49 eV, or 66% of r²SCAN+rVV10's value. RPBE, without dispersion, has the same sign as r²SCAN+rVV10.", "zero_point_term_to_add_eV": {"r²SCAN+rVV10": 0.03}}, {"quantity": "reverse barrier", "definition": "The energy of the saddle less that of the path's end.", "eV": {"r²SCAN+rVV10": 2.87, "CCSD(T) on a cluster": 2.93, "HSE06-D3(BJ)": 2.93, "rev-vdW-DF2": 2.74, "RPBE": 3.18, "ωB97M-V": 3.02}, "agreement": "The slab's 4 methods with dispersion span 0.28 eV, or 10% of r²SCAN+rVV10's value.", "zero_point_term_to_add_eV": {"r²SCAN+rVV10": -0.12}}, {"quantity": "largest rise", "definition": "Each method's own largest rise from one state to a later one, between the reactants and the products, among the states that it calculated. In r²SCAN+rVV10 it's from the path's start to the saddle.", "eV": {"r²SCAN+rVV10": 0.77, "CCSD(T) on a cluster": 1.1, "HSE06-D3(BJ)": 0.99, "rev-vdW-DF2": 0.71, "RPBE": 0.79, "ωB97M-V": 1.17}, "agreement": "The slab's 4 methods with dispersion span 0.46 eV, or 60% of r²SCAN+rVV10's value.", "zero_point_term_to_add_eV": {"r²SCAN+rVV10": 0.02}}, {"quantity": "adsorption energy", "definition": "The energy of the path's start less that of the reactants apart. It's negative where the gas binds, before it reacts. That state is only where the aimed path led.", "eV": {"r²SCAN+rVV10": -0.03, "CCSD(T) on a cluster": -0.01, "HSE06-D3(BJ)": 0.0, "rev-vdW-DF2": -0.03, "RPBE": 0.05, "ωB97M-V": 0.04}, "agreement": "The slab's 4 methods with dispersion lie on both sides of zero, and span 0.07 eV.", "zero_point_term_to_add_eV": {"r²SCAN+rVV10": 0.01}}, {"quantity": "reaction energy", "definition": "The energy of the products apart less that of the reactants apart. It's negative where the step releases energy. The surface after was relaxed from this path's end, and may not be in its lowest form.", "eV": {"r²SCAN+rVV10": -1.98, "CCSD(T) on a cluster": -1.66, "HSE06-D3(BJ)": -1.78, "rev-vdW-DF2": -1.92, "RPBE": -2.48, "ωB97M-V": -1.68}, "agreement": "The slab's 4 methods with dispersion agree on the sign, and span 0.30 eV, or 15% of r²SCAN+rVV10's value. RPBE, without dispersion, has the same sign as r²SCAN+rVV10.", "zero_point_term_to_add_eV": {"r²SCAN+rVV10": 0.12}}, {"quantity": "reaction energy before anything leaves", "definition": "The energy of the path's end less that of the reactants apart.", "eV": {"r²SCAN+rVV10": -2.13, "CCSD(T) on a cluster": -1.84, "HSE06-D3(BJ)": -1.94, "rev-vdW-DF2": -2.06, "RPBE": -2.39, "ωB97M-V": -1.85}, "agreement": "The slab's 4 methods with dispersion agree on the sign, and span 0.28 eV, or 13% of r²SCAN+rVV10's value. RPBE, without dispersion, has the same sign as r²SCAN+rVV10.", "zero_point_term_to_add_eV": {"r²SCAN+rVV10": 0.15}}, {"quantity": "desorption energy of what leaves", "definition": "The energy of the products apart less that of the path's end. It includes the surface's relaxation afterwards, and no barrier to it was searched for.", "eV": {"r²SCAN+rVV10": 0.15, "CCSD(T) on a cluster": 0.18, "HSE06-D3(BJ)": 0.16, "rev-vdW-DF2": 0.14, "RPBE": -0.09, "ωB97M-V": 0.17}, "agreement": "The slab's 4 methods with dispersion agree on the sign, and span 0.03 eV, or 20% of r²SCAN+rVV10's value. RPBE, without dispersion, has the opposite sign to r²SCAN+rVV10.", "zero_point_term_to_add_eV": {"r²SCAN+rVV10": -0.03}}], "rate_constants": {"about": "log₁₀ of rates in s⁻¹ over one saddle at one site, by harmonic transition-state theory. Each takes its method's energies, and r²SCAN+rVV10's quantum vibrations of the atoms that the zero-point terms cover, with those under 50 cm⁻¹ raised to that. The spread is that of the methods with dispersion. It isn't the whole error, since tunnelling, other paths, anharmonic motion and the other atoms' entropy are left out. None is given where a barrier is too low for the theory, or from a molecule that the method binds by under 3kT. They haven't been checked against measurements, and aren't rates of growth or etching.", "tables": [{"of": "From the gas over the saddle. It's for a free site and an ideal gas at 1 Torr, and holds while adsorbed molecules mostly desorb again. None is given where they would mostly fill the site.", "rates": [{"celsius": 700, "log10_per_second": {"r²SCAN+rVV10": 1.4, "CCSD(T) on a cluster": -0.4, "HSE06-D3(BJ)": 0.1, "rev-vdW-DF2": 1.7, "RPBE": 1.2, "ωB97M-V": -0.8}, "spread_in_decades": 2.5}, {"celsius": 900, "log10_per_second": {"r²SCAN+rVV10": 2.1, "CCSD(T) on a cluster": 0.6, "HSE06-D3(BJ)": 1.0, "rev-vdW-DF2": 2.4, "RPBE": 1.9, "ωB97M-V": 0.3}, "spread_in_decades": 2.1}, {"celsius": 1100, "log10_per_second": {"r²SCAN+rVV10": 2.6, "CCSD(T) on a cluster": 1.3, "HSE06-D3(BJ)": 1.7, "rev-vdW-DF2": 2.8, "RPBE": 2.4, "ωB97M-V": 1.0}, "spread_in_decades": 1.8}]}]}, "states": {"about": "All of these are r²SCAN+rVV10's, unless a key names another method. An atom's number is its place in the cell, and a bonded neighbour is any atom within about 1.3 times the sum of the covalent radii, which at a saddle can be a mere contact. Energies count from the surface before the step, with any arriving gas far away. An imaginary wavenumber is from DFT's curvature along a direction that the optimiser's model gave, so its size is a lower limit. Stiff vibrations are the harmonic ones above 1300 cm⁻¹, of the atoms around the reacting bonds alone. Atoms' moments are Hirshfeld's. A slab's gap and edges are those of the whole thin slab at its k-points, surface states and underside included, so they aren't the material's own. Those points omit Γ, so they can overstate even the slab's gap, and serve only to compare states. Where a molecule has no bound empty level, its LUMO is a state of its box. The dipole is the whole cell's, and is positive where its positive end is on top.", "in_order": [{"state": "the surface before the step", "is": "a minimum", "lengths_Å": {"C11–C144": 1.58}, "bonded_neighbours_Å": {"C11": "C6 1.53, C7 1.53, C144 1.58, C35 1.59", "C144": "H145 1.08, H146 1.09, H147 1.09, C11 1.58"}, "bader_charges_e": {"C11": 0.02, "C144": 0.02}, "gap_eV": {"r²SCAN+rVV10": 3.37, "HSE06-D3(BJ)": 3.85}, "band_edges_from_the_vacuum_eV": {"r²SCAN+rVV10": {"highest_filled": -4.02, "lowest_empty": -0.65}, "HSE06-D3(BJ)": {"highest_filled": -4.51, "lowest_empty": -0.66}}, "dipole_e_Å": -0.02}, {"state": "the arriving gas", "is": "an atom of H", "bonded_neighbours_Å": {"H148": "none"}, "bader_charges_e": {"H148": 0.0}, "moments_muB": {"molecule": 1.0, "H148": 1.0}}, {"state": "the path's start", "is": "a minimum", "energy_eV": -0.03, "lengths_Å": {"H148–C144": 2.79, "C11–C144": 1.58}, "bonded_neighbours_Å": {"C11": "C7 1.53, C6 1.53, C144 1.58, C35 1.59", "C144": "H145 1.08, H146 1.09, H147 1.09, C11 1.58", "H148": "none"}, "bader_charges_e": {"C11": 0.02, "C144": 0.01, "H148": 0.0}, "moments_muB": {"cell": 1.0, "H148": 0.93}, "gap_eV": {"r²SCAN+rVV10": 1.39, "HSE06-D3(BJ)": 3.4}, "dipole_e_Å": -0.06}, {"state": "the saddle", "is": "a saddle", "energy_eV": 0.74, "lengths_Å": {"H148–C144": 1.59, "C11–C144": 1.95}, "angles_deg": {"C11–C144–H148": 174}, "imaginary_wavenumber_per_cm": 1175, "bonded_neighbours_Å": {"C11": "C6 1.51, C7 1.51, C35 1.55", "C144": "H145 1.07, H146 1.08, H147 1.08", "H148": "none"}, "bader_charges_e": {"C11": -0.04, "C144": -0.08, "H148": -0.09}, "moments_muB": {"cell": 1.0, "H148": 0.5, "C11": 0.26}, "gap_eV": {"r²SCAN+rVV10": 2.24, "HSE06-D3(BJ)": 2.73}, "dipole_e_Å": -0.29}, {"state": "the path's end", "is": "a minimum", "energy_eV": -2.13, "lengths_Å": {"H148–C144": 1.09, "C11–C144": 3.5}, "bonded_neighbours_Å": {"C11": "C6 1.49, C7 1.49, C35 1.49", "C144": "H145 1.09, H148 1.09, H147 1.09, H146 1.09", "H148": "C144 1.09"}, "bader_charges_e": {"C11": -0.08, "C144": 0.01, "H148": -0.01}, "moments_muB": {"cell": 1.0, "C11": 0.57}, "gap_eV": {"r²SCAN+rVV10": 2.35, "HSE06-D3(BJ)": 3.08}, "dipole_e_Å": -0.09}, {"state": "the surface after the step", "is": "a minimum", "stiff_vibrations_per_cm": [1349, 1356, 3030, 3032], "bonded_neighbours_Å": {"C11": "C6 1.49, C7 1.49, C35 1.49"}, "bader_charges_e": {"C11": -0.08}, "moments_muB": {"cell": 1.0, "C11": 0.58}, "gap_eV": {"r²SCAN+rVV10": 2.33, "HSE06-D3(BJ)": 3.05}, "band_edges_from_the_vacuum_eV": {"r²SCAN+rVV10": {"highest_filled": -3.56, "lowest_empty": -1.23}, "HSE06-D3(BJ)": {"highest_filled": -4.0, "lowest_empty": -0.95}}, "dipole_e_Å": -0.08}, {"state": "the leaving gas", "is": "a molecule of CH₄", "lengths_Å": {"H148–C144": 1.09}, "bonded_neighbours_Å": {"C144": "H148 1.09, H147 1.09, H145 1.09, H146 1.09", "H148": "C144 1.09"}, "bader_charges_e": {"C144": 0.02, "H148": 0.0}, "homo_lumo_gap_eV": {"r²SCAN+rVV10": 9.74, "HSE06-D3(BJ)": 10.18}}]}, "structures": {"about": "Positions in Å of the reacting groups and the atoms that hold them, with the vacuum along +z. The slab is periodic in its plane, so two bonded atoms may be printed a cell apart. The minima and saddles are r²SCAN+rVV10's.", "the path's start": "C6 3.76 2.66 10.61; C7 6.30 2.66 10.61; C11 5.03 3.51 10.72; C35 5.03 4.46 9.44; C144 5.03 4.00 12.23; H145 5.03 5.06 12.45; H146 4.15 3.59 12.74; H147 5.90 3.59 12.74; H148 4.78 4.69 14.92", "the saddle": "C6 3.77 2.68 10.62; C7 6.29 2.68 10.62; C11 5.03 3.51 10.66; C35 5.03 4.46 9.43; C144 5.03 4.02 12.54; H145 5.04 5.09 12.55; H146 4.10 3.54 12.79; H147 5.94 3.51 12.80; H148 5.03 4.29 14.11", "the path's end": "C6 3.78 2.71 10.63; C7 6.28 2.71 10.63; C11 5.03 3.51 10.53; C35 5.03 4.46 9.38; C144 5.03 4.04 13.99; H145 5.05 5.02 13.53; H146 4.13 3.51 13.67; H147 5.90 3.47 13.68; H148 5.03 4.14 15.08"}, "run_times": ["relaxations with the learned potential PET-MAD and D3(BJ) (147 atoms): 55 s on 8 vCPUs (Intel Xeon).", "search for the step's paths with the learned potential PET-MAD and D3(BJ), 2 runs (148 atoms): 2,775 to 5,051 s each on 16 vCPUs (AMD EPYC).", "search for the lowest product with the learned potential PET-MAD and D3(BJ), 2 runs (148 atoms): 201 to 281 s each on 16 vCPUs (AMD EPYC).", "r²SCAN+rVV10 relaxation in our DFT code, with the learned potential PET-MAD choosing the steps, 4 runs (143 to 147 atoms): 51 to 370 s each on 16 vCPUs (Intel Xeon).", "r²SCAN+rVV10 single point in our DFT code, with a search for lower electronic states, 7 runs (143 to 148 atoms): 64 to 278 s each on 16 vCPUs (AMD EPYC, Intel Xeon, Intel Xeon 6975P-C, Intel Xeon Platinum 8488C).", "r²SCAN+rVV10 relaxation of a molecule in our DFT code, with the learned potential PET-MAD choosing the steps, 3 runs (1 to 5 atoms): 13 to 35 s each on 8 vCPUs (AMD EPYC).", "r²SCAN+rVV10 single point of a molecule in our DFT code, with a search for lower electronic states, 3 runs (1 to 5 atoms): 17 to 34 s each on 8 vCPUs (AMD EPYC, AMD EPYC 9755).", "rev-vdW-DF2 single point of a molecule in our DFT code, with a search for lower electronic states, 3 runs (1 to 5 atoms): 10 to 16 s each on 8 vCPUs (AMD EPYC).", "RPBE single point of a molecule in our DFT code, with a search for lower electronic states, 3 runs (1 to 5 atoms): 7 to 119 s each on 8 vCPUs (AMD EPYC, Intel Xeon).", "HSE06-D3(BJ) single point of a molecule in our DFT code, with a search for lower electronic states, 3 runs (1 to 5 atoms): 8 to 148 s each on 8 vCPUs (AMD EPYC, Intel Xeon).", "ωB97M-V single point of a molecule in our DFT code, with a search for lower electronic states, 3 runs (1 to 5 atoms): 18 to 268 s each on 8 vCPUs (AMD EPYC, Intel Xeon).", "rev-vdW-DF2 single point in our DFT code, with a search for lower electronic states, 3 runs (143 to 147 atoms): 71 to 148 s each on 16 vCPUs (AMD EPYC 9755, Intel Xeon, Intel Xeon Platinum 8259CL).", "RPBE single point in our DFT code, with a search for lower electronic states, 3 runs (143 to 147 atoms): 74 to 92 s each on 16 vCPUs (Intel Xeon, Intel Xeon 6975P-C).", "HSE06-D3(BJ) single point in our DFT code, with a search for lower electronic states, 3 runs (143 to 147 atoms): 14 to 17 s each on one H100.", "ωB97M-V single point in our DFT code, with a search for lower electronic states, 3 runs (143 to 147 atoms): 27 to 32 s each on one H100.", "r²SCAN+rVV10 force constants by finite differences in our DFT code, 7 runs (143 to 148 atoms): 435 to 2,047 s each on 16 vCPUs (AMD EPYC, AMD EPYC 9755, Intel Xeon 6975P-C).", "r²SCAN+rVV10 force constants by finite differences in our DFT code, 3 runs (1 to 5 atoms): 24 to 63 s each on 8 vCPUs (AMD EPYC).", "r²SCAN+rVV10 search for saddles and their ends in our DFT code, with the learned potential PET-MAD choosing the steps (148 atoms): 1,137 s on 16 vCPUs (AMD EPYC).", "rev-vdW-DF2 single points on 4 structures in our DFT code, with a search for lower electronic states (148 atoms): 609 s on 16 vCPUs (Intel Xeon).", "RPBE single points on 4 structures in our DFT code, with a search for lower electronic states (148 atoms): 266 s on 16 vCPUs (Intel Xeon).", "HSE06-D3(BJ) single points on 4 structures in our DFT code, with a search for lower electronic states (148 atoms): 62 s on one H100.", "ωB97M-V single points on 4 structures in our DFT code, with a search for lower electronic states (148 atoms): 121 s on one H100.", "single points of a molecule or a capped cluster in HSE06-D3(BJ), ωB97M-V, r²SCAN+rVV10, in a triple-zeta basis, in our DFT code, 7 runs (1 to 18 atoms): 3 to 34 s each on 8 vCPUs (AMD EPYC, AMD EPYC 9755, Intel Xeon).", "CCSD(T) of a molecule or a capped cluster in a triple-zeta basis, with MP2 in a quadruple-zeta one, in our DFT code, 7 runs (1 to 18 atoms): 2 to 452 s each on 8 vCPUs (AMD EPYC, AMD EPYC 9755, Intel Xeon)."]}